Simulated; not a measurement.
{"formula": "Li8NbO6", "space_group": "P-1", "property": "band gap", "method": {"name": "HSE06, without phonons or spin–orbit coupling", "program": "dft", "known_error": "In our one test on a magnet of a 4d or 5d metal HSE06's gap was about 2 eV wider than the measured one, and in 44 magnetic insulators of 3d metals it missed by 0.7 eV on average."}, "notes": ["Whether the gap is direct is judged in the zone of the magnetic cell, which is twice as large as the crystal's primitive cell and folds its bands.", "An atomic sphere holds only a third to three quarters of a 4d or 5d ion's spin.", "The remaining notes are on the crystal's structure and ground state.", "r²SCAN can choose the wrong magnetic order, or give one to a crystal that really has none."], "values": {"band_gap_eV": 1.95, "gap_type": "indirect", "least_direct_gap_eV": 2.03, "sizes_of_the_largest_moments_within_atomic_spheres_μB": {"Nb": 0.47}}, "structure": {"cell": {"a": 5.332, "b": 5.453, "c": 5.923, "alpha": 91.19, "beta": 115.77, "gamma": 118.99}, "sites": [["Li", "2i", 0.1283, 0.2356, 0.637], ["Li", "2i", 0.263, 0.496, 0.3671], ["Li", "2i", 0.2999, 0.6317, 0.9748], ["Li", "2i", 0.4117, 0.8973, 0.6461], ["Nb", "1a", 0, 0, 0], ["O", "2i", 0.1298, 0.9057, 0.754], ["O", "2i", 0.1564, 0.7628, 0.2437], ["O", "2i", 0.4812, 0.3912, 0.2403]], "relaxed_in": "r²SCAN", "starting_structure": "a calculated one from the Materials Project"}, "ground_state": {"method": "r²SCAN", "program": "dft", "energy_above_hull_meV_per_atom": 57, "band_gap_eV": 0.7, "magnetic_order": "antiferromagnetic"}, "run_times": {"this_property": ["HSE06 single point with band energies (30 atoms, 30 k-points, bands at 2 k-points, spin-polarised): 46 s on 16 vCPUs (AMD EPYC)."]}}